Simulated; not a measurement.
{"material": "amorphous C₈₆B₈H₆ at 3.199 g/cm³", "nominal_atomic_percent": {"B": 8.0, "C": 86.0, "H": 6.0}, "how_its_cells_were_made": "Learned potentials (NEPs) cooled 6 melts of about 102 atoms (starting temperature 4000 K) at 8.8 to 140 K/ps, at the stated density. Of several coolings of each, the amorphous one of lowest energy was annealed by the learned potential PET-MAD. The amorphous ones were 6 from NEP89. VASP, in r²SCAN+rVV10 without spin, then relaxed each glass's atoms at 0 K. Springs hindered gas molecules from forming while it was hot. The density is an input. So fast a quench leaves far more dangling bonds than a real film has, and the composition may really crystallise or unmix.", "cell": "Number 1 of 6. One cell's values scatter about the glass's.", "atoms_in_the_cell": {"B": 8, "C": 88, "H": 6}, "structure": {"method": "A learned potential's quench, last relaxed in r²SCAN+rVV10 by our DFT code.", "cubic_cell_side_angstrom": 8.419, "positions_angstrom": {"B": [[1.05, 1.13, 6.39], [7.86, 7.49, 2.32], [6.06, 3.84, 2.65], [5.07, 4.88, 1.71], [6.27, 5.81, 2.39], [1.23, 6.41, 2.92], [4.11, 6.01, 5.68], [6.77, 8.13, 5.45]], "C": [[1.55, 6.92, 4.48], [7.17, 3.13, 1.74], [0.82, 0.68, 4.03], [6.54, 2.16, 5.87], [7.51, 3.52, 7.75], [4.31, 0.56, 6.4], [0.05, 7.27, 6.93], [6.63, 7.44, 0.33], [8.17, 1.81, 3.88], [4.77, 0.86, 4.12], [1.1, 4.64, 7.35], [3.62, 3.22, 0.37], [3.27, 3.48, 6.6], [7.44, 3.17, 6.34], [5.35, 5.11, 6.09], [7.81, 6.14, 6.16], [7.44, 6.85, 4.87], [1.11, 3.85, 1.09], [4.12, 5.85, 4.12], [0.83, 7.11, 8.01], [6.39, 1.16, 6.97], [1.73, 2.96, 2.1], [1.13, 1.1, 0.46], [2.93, 2.0, 4.77], [5.16, 3.33, 8.21], [2.98, 2.41, 7.64], [5.44, 5.13, 4.54], [3.66, 1.27, 1.72], [3.17, 4.67, 0.15], [5.56, 4.61, 0.25], [3.24, 4.95, 3.34], [6.76, 0.35, 0.68], [4.31, 1.6, 5.26], [5.21, 2.79, 5.4], [3.73, 1.14, 7.63], [1.91, 0.95, 5.08], [0.34, 4.93, 2.94], [6.21, 0.49, 4.18], [7.88, 1.86, 2.33], [8.26, 3.79, 5.44], [0.66, 3.39, 8.06], [6.45, 6.12, 3.96], [4.8, 3.68, 6.57], [4.41, 5.45, 0.33], [0.99, 1.66, 1.86], [5.86, 7.1, 7.53], [5.76, 8.34, 6.6], [7.2, 6.52, 1.3], [3.37, 7.17, 2.02], [0.46, 5.04, 5.99], [1.08, 8.14, 0.55], [2.94, 0.22, 2.56], [1.22, 3.79, 3.43], [3.49, 7.84, 6.04], [4.4, 6.75, 8.08], [2.25, 4.4, 4.33], [1.45, 0.5, 2.69], [6.91, 4.91, 8.07], [3.38, 6.85, 6.95], [8.4, 0.02, 6.12], [7.08, 0.66, 1.97], [0.32, 7.75, 4.72], [3.31, 2.77, 1.81], [6.5, 5.79, 6.9], [6.61, 8.2, 2.99], [2.5, 5.87, 2.21], [0.86, 7.76, 1.99], [1.39, 2.03, 7.71], [0.91, 5.72, 0.03], [4.12, 7.66, 0.78], [8.24, 4.33, 1.64], [1.7, 5.61, 5.25], [2.57, 3.3, 5.32], [2.65, 8.0, 4.87], [5.34, 3.67, 4.03], [3.7, 8.3, 3.81], [2.6, 4.62, 7.21], [5.7, 7.05, 3.07], [6.68, 1.39, 8.22], [7.9, 5.42, 0.66], [6.62, 2.74, 0.25], [4.28, 7.06, 3.27], [4.17, 3.84, 2.73], [2.75, 5.73, 6.33], [3.75, 0.59, 0.41], [1.99, 5.13, 0.97], [0.22, 3.14, 4.26], [7.04, 1.44, 4.7]], "H": [[7.94, 5.07, 3.63], [5.09, 7.77, 1.25], [1.59, 3.12, 5.73], [3.01, 2.09, 3.7], [4.73, 1.23, 1.93], [4.81, 1.6, 3.34]]}}, "density": {"method": "It's an input.", "g_per_cm3": 3.2}, "pressure": {"method": "The static pressure at that density, in r²SCAN+rVV10 by our DFT code.", "known_error": "It was within 1.5 GPa of VASP's in 19 films. It depends on the quench, and isn't a prediction of a deposited film's stress.", "caution": "Some of these results are doubtful; see the notes after them.", "gpa": 23.5, "notes_on_the_results": {"caution": ["At this density the quenched network is strongly compressed, so the values below aren't those of a film that is free of stress."]}}, "thermal_conductivity": {"method": "Calculated by the harmonic theory of Allen and Feldman, in r²SCAN+rVV10 without spin, by our plane-wave PAW DFT code. That relaxed the cell's atoms again at its volume, to 0.003 eV/Å, and found its force constants by perturbation theory, at 500 eV and the k-point (¼, ¼, ¼). They were interpolated to 4×4×4 wavevectors. The long-ranged forces of the Born charges are left out in this cell, where the filled and empty levels at that k-point, which may be a defect's, lie within 0.5 eV, and the levels there are smeared by 0.05 eV. A mode's diffusivity sums its couplings to the others by the heat flux, and we gave that sum's delta function a Gaussian's standard deviation of 3.1 meV, which is four spacings of the lower half of the modes. The modes have Bose–Einstein statistics, and the structure is frozen at every temperature. Anharmonicity, the long free paths of sound waves, any electrons' heat and a film's interfaces are left out.", "known_error": "It failed its check, and can read far too low. For 17 films of silicon nitride, silicon and carbon at room temperature, it gave a median 0.7 of the measured value, and 0.4 to 1.0 for eight in ten. It told them apart no better than one constant does. Hydrogenated silicon came out at a third of the measured value, and a bulk diamond-like carbon at under a tenth. Three carbon films read 0.8 to 1.5 at room temperature, and 0.4 to 0.9 at 100 K.", "cautions": ["Some of these results are doubtful; see the notes after them."], "at_300_k_w_per_m_k": 2.28, "along_x_y_and_z_at_300_k_w_per_m_k": [1.9, 2.48, 2.46], "by_temperature_w_per_m_k": {"100 K": 0.447, "150 K": 0.908, "200 K": 1.4, "250 K": 1.87, "300 K": 2.28, "400 K": 2.91, "500 K": 3.33, "600 K": 3.62}, "notes_on_the_results": {"cautions": ["In this cell, halving or doubling the Gaussian changes the value at 300 K by 17%.", "In this cell, halving or doubling the Gaussian changes the value at 100 K by 53%."]}}, "run_times": ["r²SCAN+rVV10 relaxation, perturbation theory and Allen–Feldman sums in our DFT code (102 atoms): 256 s on 16 vCPUs (AMD EPYC)."]}